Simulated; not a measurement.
{"material": "amorphous La₁O₁.₂₉N₀.₁₄ on monolayer MoS₂", "family": "amorphous insulators on monolayer channels", "design": {"channel": "MoS2", "host": "La", "guest": null, "share": 0.2, "nitrogen": 0.1}, "what": "one periodic stack of partly crystallised La₁O₁.₂₉N₀.₁₄ and monolayer MoS₂, with two interfaces", "formula": "La40Mo12H8N6O55S24", "method": "A stack is periodic, with one perfect trigonal prismatic sheet of 12 formula units between the two faces of a film of the insulator. The film was melted and quenched alone by the learned potential PET-MAD, with every mass set to 25 u, and four hydrogens on each face, which extra anions balance (two H₂O in an oxide). Restraints kept it within 21 Å, the anions apart, and each hydrogen on an anion near its face. That potential, with D3's dispersion, laid the sheet on the film and set the stack's height. Then r²SCAN+rVV10 relaxed its atoms for up to about eight steps at Γ, and r²SCAN at one other k-point lined up the sheet and the film's middle by the potentials at their atoms. The insulator's edges are medians over 6 cells of the glass alone, which PET-MAD quenched and r²SCAN relaxed. They are from PBE0 with 1/ε∞ of exact exchange, in one snapshot of PET-MAD's zero-point and 300 K vibrations. The sheet is cut from the 2H crystal, as r²SCAN+rVV10 relaxes that. Its edges are the free sheet's in HSE06, each moved as spin–orbit coupling moves r²SCAN's. The code is our DFT code, but for the crystal, the spin–orbit shifts and the glass's ε∞, which are VASP's.", "check_against_measurements": {"summary": "This method failed its check, against 20 barriers for holes by photoemission on MoS₂ and WS₂ of one or more layers. A change of insulator was 1.31 eV off (root mean square), where 0.5 was allowed and predicting no change gives 1.28. The values were 1.0 eV off, and the worst, one each of TiO₂ and ZnO, 2.5 eV. Three changes of channel on silica were 0.95 eV off, against 0.57. Six conduction edges by internal photoemission were from 0.4 eV too low to 1.4 eV too high. These figures are from before hydrogen was tethered to the anions in the melt. The channel's gap, which the barrier for electrons subtracts, is unchecked, as are the density, the permittivity and the bonds.", "properties": {}}, "caveats": ["The barriers rest on the dipoles of the film's faces, which the potential and the assumed amount of hydrogen set, and the standard errors leave that out. The potential feels no long-range field, and nothing keeps a film unpolarised. So a stack's barriers are for the film's middle, between faces whose own can differ by 2 eV. An insulator that is grown on a sheet may meet it quite differently, and its screening of the sheet's gap isn't included.", "A stack has a gap if r²SCAN gives it over 0.3 eV at its one k-point. The others are averaged in, and the mean is unsound if they are the majority.", "By our own rule, a cell is partly crystallised if its cations' strongest Bragg peak is over half a perfect crystal's. Glassy ones have 0.15 to 0.4 of it, and some lie between.", "The hybrid's gaps of these glasses can miss those of real films by about 2 eV either way. Silica's is 9.9 eV against a measured 8.9 (Afanas'ev and Stesmans, 2000).", "The quick quench leaves defects in some films, such as molecules of water, or silicon with under four anions."], "this_stack": {"electron_barrier_ev": null, "hole_barrier_ev": null, "r2scan_gap_at_one_k_point_ev": 0.07}, "mean_of_all_stacks": {"electron_barrier_ev": null, "hole_barrier_ev": null, "percent_with_a_gap": 0.0}, "partly_crystallised": true, "strongest_bragg_peak_of_the_cations": 0.583, "closest_pair_across_without_hydrogen": {"atoms": "S–O", "angstrom": 2.99}, "hydrogens_on_no_anion": 0, "oxygens_with_two_or_more_hydrogens": 1, "quench_ps": 15.0, "structure_from_learned_potential": {"lattice_angstrom": [[11.0, 0.0, 0.0], [-5.5, 9.526, 0.0], [0.0, 0.0, 24.467]], "sites_fractional": [["Mo", 0.1693, 0.6663, 0.0626], ["S", 0.8364, 0.3335, 0.9985], ["S", 0.8358, 0.3343, 0.1262], ["Mo", 0.3361, 0.0019, 0.0625], ["S", 0.0027, 0.6692, 0.9997], ["S", 0.0034, 0.6682, 0.1259], ["Mo", 0.1708, 0.1685, 0.0631], ["S", 0.836, 0.8345, 0.9995], ["S", 0.8344, 0.8324, 0.127], ["Mo", 0.3379, 0.5013, 0.0618], ["S", 0.0024, 0.166, 0.0007], ["S", 0.0034, 0.1675, 0.1266], ["Mo", 0.505, 0.8325, 0.0623], ["S", 0.1688, 0.5, 0.9989], ["S", 0.1695, 0.5, 0.1255], ["Mo", 0.501, 0.3329, 0.0612], ["S", 0.1674, 0.0017, 0.9998], ["S", 0.1703, 0.0022, 0.1272], ["Mo", 0.6679, 0.668, 0.062], ["S", 0.3357, 0.3336, 0.998], ["S", 0.3376, 0.3354, 0.1259], ["Mo", 0.8357, 0.9995, 0.0638], ["S", 0.5037, 0.6675, 0.9972], ["S", 0.5031, 0.6676, 0.1262], ["Mo", 0.669, 0.1672, 0.0623], ["S", 0.3391, 0.8327, 0.0005], ["S", 0.3369, 0.8348, 0.125], ["Mo", 0.8354, 0.5003, 0.0622], ["S", 0.5023, 0.1662, 0.9979], ["S", 0.5028, 0.1685, 0.1256], ["Mo", 0.0023, 0.8356, 0.0635], ["S", 0.6695, 0.5011, 0.9982], ["S", 0.6653, 0.4998, 0.1239], ["Mo", 0.0023, 0.3333, 0.0628], ["S", 0.6711, 0.0011, 0.9991], ["S", 0.6688, 0.0005, 0.1259], ["O", 0.5385, 0.1063, 0.7986], ["O", 0.8048, 0.7605, 0.6156], ["O", 0.6189, 0.3119, 0.7097], ["O", 0.0753, 0.6141, 0.8788], ["O", 0.8629, 0.3603, 0.5779], ["La", 0.6098, 0.4986, 0.392], ["La", 0.6406, 0.9742, 0.4875], ["O", 0.9245, 0.7619, 0.7916], ["O", 0.9492, 0.6106, 0.6418], ["La", 0.3741, 0.0838, 0.7275], ["La", 0.631, 0.6403, 0.5397], ["O", 0.312, 0.2715, 0.2724], ["O", 0.2335, 0.4046, 0.7552], ["O", 0.49, 0.536, 0.6545], ["La", 0.4203, 0.8722, 0.843], ["La", 0.6793, 0.3372, 0.5048], ["O", 0.1332, 0.3255, 0.8809], ["La", 0.0573, 0.7347, 0.7242], ["O", 0.0893, 0.572, 0.4539], ["O", 0.5208, 0.7917, 0.5697], ["O", 0.6197, 0.7549, 0.4579], ["La", 0.0429, 0.573, 0.2565], ["La", 0.4777, 0.9141, 0.2477], ["O", 0.0325, 0.3331, 0.2512], ["La", 0.8596, 0.1002, 0.3025], ["La", 0.3049, 0.5917, 0.4886], ["O", 0.8058, 0.2283, 0.4734], ["La", 0.2707, 0.4349, 0.3054], ["N", 0.7736, 0.5914, 0.479], ["O", 0.1227, 0.3427, 0.4741], ["La", 0.0161, 0.4454, 0.6501], ["La", 0.3512, 0.3232, 0.5981], ["O", 0.2375, 0.8811, 0.8966], ["La", 0.8851, 0.8437, 0.4467], ["O", 0.6608, 0.9503, 0.8418], ["O", 0.6509, 0.8652, 0.2803], ["O", 0.6933, 0.0203, 0.3834], ["La", 0.6233, 0.1995, 0.6267], ["O", 0.9253, 0.4772, 0.7465], ["La", 0.9802, 0.3562, 0.4086], ["N", 0.8432, 0.9806, 0.5351], ["O", 0.555, 0.5413, 0.297], ["La", 0.0014, 0.6333, 0.5316], ["La", 0.3586, 0.4003, 0.8307], ["O", 0.8031, 0.5307, 0.2364], ["O", 0.0999, 0.5296, 0.3382], ["La", 0.3392, 0.8105, 0.6111], ["O", 0.7777, 0.7474, 0.3651], ["O", 0.5032, 0.9731, 0.6781], ["O", 0.1118, 0.9658, 0.6968], ["O", 0.2589, 0.169, 0.7927], ["La", 0.311, 0.005, 0.4926], ["O", 0.3001, 0.6468, 0.2418], ["O", 0.0692, 0.7696, 0.297], ["La", 0.1822, 0.0328, 0.2968], ["O", 0.3737, 0.1423, 0.636], ["La", 0.4153, 0.6371, 0.7193], ["N", 0.4937, 0.2622, 0.4432], ["La", 0.0669, 0.9761, 0.6008], ["N", 0.1067, 0.2149, 0.6295], ["O", 0.0827, 0.2379, 0.3613], ["O", 0.4085, 0.6516, 0.8185], ["La", 0.7013, 0.3636, 0.7992], ["O", 0.5911, 0.5001, 0.8114], ["La", 0.7838, 0.7408, 0.2723], ["La", 0.177, 0.7612, 0.3855], ["O", 0.3984, 0.8482, 0.3343], ["La", 0.0592, 0.4401, 0.807], ["O", 0.2047, 0.1311, 0.5249], ["O", 0.0713, 0.8184, 0.4668], ["La", 0.1035, 0.9481, 0.8391], ["O", 0.5336, 0.0804, 0.543], ["O", 0.4222, 0.0847, 0.2764], ["O", 0.1785, 0.5823, 0.5703], ["O", 0.3849, 0.8394, 0.4535], ["La", 0.0886, 0.1673, 0.7235], ["O", 0.936, 0.1865, 0.7851], ["La", 0.506, 0.11, 0.3705], ["La", 0.7164, 0.9093, 0.6287], ["O", 0.8527, 0.3304, 0.8549], ["La", 0.7071, 0.5521, 0.6676], ["O", 0.8052, 0.1471, 0.6615], ["O", 0.2526, 0.8692, 0.7833], ["O", 0.1808, 0.8561, 0.5701], ["O", 0.2245, 0.6572, 0.6877], ["O", 0.6199, 0.4169, 0.5894], ["O", 0.9158, 0.9542, 0.8675], ["O", 0.4063, 0.4634, 0.5192], ["La", 0.5508, 0.7771, 0.3677], ["N", 0.6675, 0.8257, 0.7289], ["La", 0.2634, 0.2569, 0.4367], ["O", 0.9511, 0.9753, 0.2724], ["La", 0.7156, 0.7652, 0.8166], ["O", 0.6392, 0.3401, 0.3377], ["La", 0.5438, 0.3337, 0.2558], ["La", 0.9742, 0.2246, 0.5462], ["O", 0.6998, 0.1455, 0.2474], ["N", 0.2539, 0.0289, 0.3871], ["O", 0.38, 0.4981, 0.3946], ["La", 0.8639, 0.1271, 0.8804], ["La", 0.699, 0.0556, 0.7474], ["H", 0.7461, 0.191, 0.2139], ["H", 0.0372, 0.3012, 0.215], ["H", 0.8001, 0.5318, 0.1969], ["H", 0.3138, 0.6182, 0.2061], ["H", 0.2513, 0.9089, 0.9344], ["H", 0.1479, 0.3642, 0.9174], ["H", 0.1306, 0.7119, 0.893], ["H", 0.0004, 0.5603, 0.9044]]}, "structure_after_r2scan": {"lattice_angstrom": [[11.0, 0.0, 0.0], [-5.5, 9.526, 0.0], [0.0, 0.0, 24.467]], "sites_fractional": [["Mo", 0.1638, 0.6668, 0.0656], ["S", 0.8331, 0.3348, 0.9996], ["S", 0.8335, 0.3349, 0.1314], ["Mo", 0.3288, 0.0059, 0.0659], ["S", 0.9975, 0.6705, 0.003], ["S", 0.9981, 0.6706, 0.1283], ["Mo", 0.1689, 0.1675, 0.066], ["S", 0.8323, 0.8363, 0.0028], ["S", 0.8315, 0.8349, 0.1295], ["Mo", 0.3381, 0.5054, 0.0653], ["S", 0.001, 0.1708, 0.0029], ["S", 0.0019, 0.1709, 0.1292], ["Mo", 0.5047, 0.8292, 0.0664], ["S", 0.1663, 0.5015, 0.0024], ["S", 0.1658, 0.5008, 0.1285], ["Mo", 0.5, 0.337, 0.0645], ["S", 0.1654, 0.0047, 0.0012], ["S", 0.1666, 0.0045, 0.1316], ["Mo", 0.6614, 0.6696, 0.0653], ["S", 0.3332, 0.3364, 0.0013], ["S", 0.3351, 0.3373, 0.1291], ["Mo", 0.8337, 0.0039, 0.0663], ["S", 0.4999, 0.6677, 0.9996], ["S", 0.4998, 0.6663, 0.1317], ["Mo", 0.6708, 0.176, 0.0655], ["S", 0.3371, 0.8349, 0.0052], ["S", 0.3336, 0.8364, 0.1279], ["Mo", 0.8319, 0.4953, 0.0653], ["S", 0.4999, 0.169, 0.002], ["S", 0.5008, 0.1711, 0.1286], ["Mo", 0.0033, 0.8435, 0.0661], ["S", 0.668, 0.5048, 0.0014], ["S", 0.6648, 0.5034, 0.1277], ["Mo", 0.9955, 0.336, 0.0657], ["S", 0.6681, 0.0053, 0.0024], ["S", 0.6678, 0.0058, 0.1289], ["O", 0.5397, 0.106, 0.796], ["O", 0.8011, 0.7529, 0.6125], ["O", 0.6148, 0.3065, 0.7071], ["O", 0.1033, 0.6334, 0.8799], ["O", 0.8494, 0.3542, 0.5664], ["La", 0.6043, 0.5016, 0.3889], ["La", 0.6366, 0.9666, 0.4858], ["O", 0.9261, 0.7608, 0.7948], ["O", 0.9395, 0.5999, 0.6404], ["La", 0.3722, 0.0862, 0.7257], ["La", 0.6256, 0.6298, 0.5387], ["O", 0.3093, 0.263, 0.2704], ["O", 0.2267, 0.4063, 0.7501], ["O", 0.4871, 0.5365, 0.6507], ["La", 0.4196, 0.8719, 0.8383], ["La", 0.651, 0.3214, 0.4993], ["O", 0.1392, 0.3326, 0.8799], ["La", 0.0502, 0.7359, 0.7238], ["O", 0.0939, 0.5724, 0.4535], ["O", 0.4973, 0.7758, 0.5654], ["O", 0.612, 0.7415, 0.4549], ["La", 0.0562, 0.5798, 0.2552], ["La", 0.4894, 0.9205, 0.2449], ["O", 0.028, 0.3304, 0.2516], ["La", 0.8748, 0.0907, 0.3041], ["La", 0.3054, 0.5926, 0.4937], ["O", 0.7548, 0.2244, 0.451], ["La", 0.2668, 0.4285, 0.3055], ["N", 0.765, 0.5808, 0.4769], ["O", 0.1043, 0.3372, 0.48], ["La", 0.016, 0.4493, 0.6506], ["La", 0.3486, 0.3109, 0.5978], ["O", 0.2567, 0.9034, 0.8976], ["La", 0.8757, 0.8325, 0.4453], ["O", 0.6607, 0.9519, 0.8418], ["O", 0.6622, 0.8652, 0.2743], ["O", 0.7155, 0.0057, 0.3814], ["La", 0.6255, 0.1962, 0.6242], ["O", 0.9221, 0.4773, 0.7459], ["La", 0.9772, 0.3555, 0.4106], ["N", 0.8284, 0.9777, 0.5382], ["O", 0.553, 0.5406, 0.2951], ["La", 0.985, 0.614, 0.5307], ["La", 0.3572, 0.4022, 0.8251], ["O", 0.8115, 0.5289, 0.2378], ["O", 0.1026, 0.5269, 0.3377], ["La", 0.3293, 0.8142, 0.6108], ["O", 0.7773, 0.7397, 0.3619], ["O", 0.5056, 0.9607, 0.6751], ["O", 0.1058, 0.9636, 0.6954], ["O", 0.2571, 0.1702, 0.7898], ["La", 0.3013, 0.9911, 0.4921], ["O", 0.3124, 0.6487, 0.2444], ["O", 0.1018, 0.7795, 0.2968], ["La", 0.2035, 0.0387, 0.3042], ["O", 0.3695, 0.1204, 0.6308], ["La", 0.4122, 0.639, 0.7154], ["N", 0.4422, 0.2004, 0.4317], ["La", 0.0546, 0.964, 0.6003], ["N", 0.113, 0.2126, 0.6297], ["O", 0.0847, 0.2318, 0.363], ["O", 0.4014, 0.6483, 0.8143], ["La", 0.7033, 0.3636, 0.7985], ["O", 0.5923, 0.501, 0.8097], ["La", 0.7879, 0.74, 0.2687], ["La", 0.1887, 0.7491, 0.3853], ["O", 0.4203, 0.8663, 0.3323], ["La", 0.0655, 0.4505, 0.806], ["O", 0.195, 0.1202, 0.5236], ["O", 0.076, 0.8249, 0.4494], ["La", 0.1071, 0.9522, 0.8388], ["O", 0.5313, 0.0752, 0.5398], ["O", 0.4295, 0.0895, 0.2739], ["O", 0.1685, 0.5757, 0.5719], ["O", 0.3853, 0.8284, 0.4505], ["La", 0.0772, 0.1645, 0.721], ["O", 0.9288, 0.1953, 0.7851], ["La", 0.558, 0.1208, 0.366], ["La", 0.6999, 0.8949, 0.6271], ["O", 0.862, 0.3496, 0.8577], ["La", 0.7017, 0.5473, 0.6675], ["O", 0.8121, 0.1436, 0.6566], ["O", 0.2492, 0.8723, 0.781], ["O", 0.1569, 0.8388, 0.5657], ["O", 0.216, 0.6581, 0.6879], ["O", 0.6143, 0.4079, 0.5883], ["O", 0.9209, 0.9647, 0.8659], ["O", 0.4046, 0.4421, 0.5126], ["La", 0.5521, 0.7696, 0.3637], ["N", 0.6706, 0.8252, 0.7289], ["La", 0.2495, 0.263, 0.4424], ["O", 0.9725, 0.9678, 0.2748], ["La", 0.7177, 0.7669, 0.8158], ["O", 0.6425, 0.3489, 0.3375], ["La", 0.5434, 0.3345, 0.2541], ["La", 0.9694, 0.2169, 0.5565], ["O", 0.7071, 0.1513, 0.2606], ["N", 0.3284, 0.0993, 0.3988], ["O", 0.3722, 0.4947, 0.3925], ["La", 0.865, 0.1342, 0.8793], ["La", 0.6983, 0.0532, 0.7454], ["H", 0.7724, 0.2284, 0.2379], ["H", 0.03, 0.2975, 0.215], ["H", 0.8122, 0.531, 0.1983], ["H", 0.3379, 0.62, 0.2109], ["H", 0.2835, 0.9417, 0.9339], ["H", 0.1551, 0.3815, 0.9144], ["H", 0.1489, 0.729, 0.8964], ["H", 0.0154, 0.5748, 0.899]]}, "definitions": "The barrier for holes is the channel's valence edge less the insulator's, and that for electrons is the insulator's conduction edge less the channel's. By our own rule, the glass's valence edge passes over one filled level for every 20 anions, which in oxides usually puts it 0.2 to 0.7 eV under the highest, and with nitrogen can put it further. Its conduction edge passes over up to as many empty levels that are spread over fewer than ten atoms.", "notes_on_the_results": {"why_null": "Most of this design's stacks have no gap, so charge can cross their interfaces and pin the line-up. The mean barriers are left null, as are those of each stack with no gap."}, "run_times": ["r²SCAN and HSE06 on the channel in our DFT code, 2 runs (3 to 12 atoms): 8 to 30 s each on 16 vCPUs (AMD EPYC, Intel Xeon).", "melt, quench and vibrations of the glass with PET-MAD, 6 runs (90 atoms): 1,530 to 3,086 s each on 4 vCPUs (AMD EPYC).", "r²SCAN relaxation of the glass in our DFT code, 6 runs (90 atoms): 169 to 448 s each on 16 vCPUs (AMD EPYC, Intel Xeon).", "levels of the glass in our DFT code, once with HSE06 and twice with dielectric-dependent PBE0, 6 runs (90 atoms): 265 to 980 s each on 16 vCPUs (AMD EPYC, Intel Xeon).", "melt and quench of the film with PET-MAD, 16 runs (109 atoms): 1,573 to 3,059 s each on 4 vCPUs (AMD EPYC).", "relaxation of the sheet on the film with PET-MAD and D3, 16 runs (145 atoms): 234 to 602 s each on 4 vCPUs (AMD EPYC).", "r²SCAN+rVV10 relaxation of the stack in our DFT code, 16 runs (145 atoms): 86 to 331 s each on 16 vCPUs (AMD EPYC, Intel Xeon)."]}